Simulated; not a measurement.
{"formula": "C18H28N2O9", "space_group": "C2", "property": "refractive index and optical absorption", "method": {"name": "r²SCAN+rVV10 by independent particles, moved to HSE06's gap, without excitons, local fields, phonons or spin–orbit coupling", "program": "dft", "known_error": "In our tests on three crystals of molecules or rare-gas atoms the refractive index was 6 to 9% too high, partly because their relaxed cells are denser than the measured ones."}, "notes": ["Local fields, which are strong in a molecule or a molecular ion, would lower the index most along its bonds, and can halve the birefringence, though they hardly changed a carbonate's.", "The onsets rest on HSE06's gap, which is too narrow in such crystals, and leave out excitons, which lower a real edge and so take back much of that error, or reverse it. In our two tests, that gap lay 0.3 and 0.4 eV above the measured edge of absorption.", "Coordinates of k are in the reciprocal axes of the conventional cell.", "The remaining notes are on the crystal's structure and ground state.", "In a crystal of molecules, the gap in r²SCAN+rVV10 was typically 35 to 45% narrower than by G₀W₀ in our tests."], "values": {"refractive_index_at_long_wavelengths": 1.66, "electronic_permittivity": 2.76, "refractive_index_at_589_nm": 1.69, "refractive_index_at_589_nm_by_polarisation": {"nearly perpendicular to the ab plane": 1.6, "along b": 1.72, "at 9° from a": 1.74}, "birefringence_at_long_wavelengths": 0.122, "birefringence_at_589_nm": 0.134, "abbe_number": 33, "onset_of_direct_absorption_at_1_per_μm_eV": 5.45, "onset_above_band_gap_eV": 0.09, "onset_of_direct_absorption_at_10_per_μm_eV": 5.68, "direct_absorption_at_589_nm_per_μm": 0, "efficiency_of_an_ideal_solar_cell_0.5_μm_thick_by_direct_absorption_percent": 0.0}, "structure": {"cell": {"a": 9.983, "b": 7.096, "c": 13.832, "beta": 92.54}, "sites": [["C", "4c", 0.1153, 0, 0.3981], ["C", "4c", 0.1229, 0.652, 0.1385], ["C", "4c", 0.1181, 0.4484, 0.6441], ["C", "4c", 0.1524, 0.8469, 0.3426], ["C", "4c", 0.1551, 0.6011, 0.5881], ["C", "4c", 0.1736, 0.157, 0.742], ["C", "4c", 0.2114, 0.1281, 0.433], ["C", "4c", 0.2138, 0.3195, 0.6795], ["C", "4c", 0.2252, 0.1741, 0.8478], ["H", "4c", 0.0109, 0.0196, 0.4142], ["H", "4c", 0.0138, 0.4287, 0.6612], ["H", "4c", 0.0437, 0.0393, 0.046], ["H", "4c", 0.0643, 0.1466, 0.7416], ["H", "4c", 0.0763, 0.7484, 0.3159], ["H", "4c", 0.0844, 0.3882, 0.8769], ["H", "4c", 0.0798, 0.6999, 0.5609], ["H", "4c", 0.0989, 0.7611, 0.9134], ["H", "4c", 0.1789, 0.3179, 0.1614], ["H", "4c", 0.179, 0.064, 0.89], ["H", "4c", 0.1829, 0.2477, 0.4764], ["H", "4c", 0.2062, 0.3525, 0.9625], ["H", "4c", 0.2105, 0.0229, 0.7145], ["H", "4c", 0.2385, 0.4666, 0.8605], ["O", "2a", 0, 0.1252, 0], ["O", "4c", 0.0553, 0.7941, 0.1133], ["O", "4c", 0.0765, 0.4901, 0.1543], ["O", "4c", 0.1967, 0.743, 0.9325], ["O", "4c", 0.2468, 0.2135, 0.1613], ["N", "4c", 0.1852, 0.3566, 0.8891]], "relaxed_in": "r²SCAN+rVV10", "starting_structure": "a measured one from the Crystallography Open Database"}, "ground_state": {"method": "r²SCAN+rVV10", "program": "dft", "energy_above_hull_meV_per_atom": 223, "magnetic_order": "none"}, "notes_on_the_results": {"notes": ["Every transition is moved up by 0.84 eV, which makes the least direct gap 5.40 eV, as in HSE06. The band gap in HSE06 is 5.36 eV, and without phonons nothing is absorbed between the two.", "The transition across r²SCAN+rVV10's least direct gap, at a point near k = (0.64, 0, −0.51), is weak: its Kane energy 2|p|²/m is 0.03 eV, as a mean over polarisations. The first transition at that point whose mean Kane energy is 1 eV or more lies 0.32 eV higher.", "Some polarisation reaches 1 per μm at 5.43 eV, and at 5.58 eV all of them do, a spread of 0.15 eV. The first polarisation lies along b and the last nearly perpendicular to the ab plane, 90° apart.", "Up to 12 eV, the mean ε₂, smoothed by 0.1 eV, has peaks of 6.1 at 6.0 eV and 1.3 at 7.9 eV."]}, "run_times": {"this_property": ["HSE06 single point with band energies (57 atoms, 16 k-points, bands at 5 k-points): 40 s on 16 vCPUs (Intel Xeon).", "r²SCAN+rVV10 single point with independent-particle optics (57 atoms, 32 k-points, 16-point k-mesh for the optics, 209 bands, k·p interpolation between the k-points): 55 s on 16 vCPUs (Intel Xeon).", "r²SCAN+rVV10 single point with independent-particle optics (57 atoms, 32 k-points, 1 k-point for the optics, 88 empty bands): 25 s on 16 vCPUs (AMD EPYC).", "Together these used 32 vCPU-minutes."]}}